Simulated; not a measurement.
{"formula": "CoPd3", "space_group": "P6_3/mmc", "property": "magnetocrystalline anisotropy and orbital moments", "method": {"name": "r²SCAN with spin–orbit coupling, in the projected form, by second variation, summed by tetrahedra", "program": "dft", "known_error": "On 20 ferromagnetic metals in our tests, given their measured structures and orders, it had the measured easy direction for 16 and the anisotropy constant within a factor of two for 10, but another order can reverse its sign. r²SCAN has no unique form for spins that can tilt. On 60 random magnets with small cells, in the DFT code but with smearing, older PAW data and coarser k-meshes, the spin–orbit part in its multicollinear form, which we trust less, differed from the projected form's by a median of 21%, and had the other sign for 6. In the projected form, second variation came within 10% of self-consistent runs for 56 of the 58 of those that had both."}, "notes": ["The anisotropy field is 2K/M, the magnetic hardness is √(K/μ₀M²), and the bound on the energy product is for a coercivity as large as that field.", "The anisotropy is for 0 K, and includes the dipolar energy. We haven't tested the orbital moments against measurements.", "The remaining notes are on the crystal's structure and ground state.", "r²SCAN puts the magnetic metals Cr, Fe and Co too low in energy beside many of their compounds, so one that has been made can seem unstable, most of all where that element is among its competing phases.", "r²SCAN can give a metal moments that are too large, or that the real one lacks, and can choose the wrong order."], "caution": "The crystal's structure or ground state is in some doubt; see the notes after the results.", "structure": {"cell": {"a": 5.449, "c": 4.433}, "sites": [["Co", "2c", "1/3", "2/3", 0.25], ["Pd", "6h", 0.8307, 0.6614, 0.25]], "relaxed_in": "r²SCAN", "starting_structure": "a calculated one from the Materials Project"}, "values": {"anisotropy_constant_MJ_per_m3": 1.88, "anisotropy_energy_meV_per_magnetic_atom": 0.67, "easy_axis": "c", "hard_axis": "a", "direction_is_clear_of_the_k_point_error": true, "anisotropy_field_T": 7.5, "magnetic_hardness_parameter": 2.43, "bound_on_the_energy_product_kJ_per_m3": 79, "spin_magnetisation_T": 0.63, "orbital_moments_μB": {"spins along c": {"Co": 0.088, "Pd": 0.037}, "spins along [120]": {"Co": 0.089, "Pd": 0.033}}}, "measured": ["Measured on Co0.25Pd0.75 (alloy, Fm-3m): magnetic anisotropy constant 0.07 MJ/m³ (perpendicular film anisotropy Ku = MsHk/2, 50 nm sputtered film on MgO seed, nominal composition, approximate).", "Measured on CoPd3 (alloy, Fm-3m): saturation moment per atom 0.85 μB (magnetic induction).", "Measured on Pd3Co (phase not stated): saturation moment per atom 0.85 μB (extrapolated to 0 K and infinite field, magnetic induction)."], "ground_state": {"method": "r²SCAN", "program": "dft", "energy_above_hull_meV_per_atom": 47, "magnetic_order": "ferromagnetic"}, "notes_on_the_results": {"notes": ["Spin–orbit coupling is added to the collinear state by second variation. In r²SCAN the spin moments within atomic spheres are Co 2.34, Pd 0.30 μB. The magnetic atoms are taken to be those of Co.", "The easiest direction is c. Spins along [120] cost 0.67 meV per magnetic atom more, and along a, the hardest, 1.21. The barrier between the first two is K = 1.88 MJ/m³, to within about 0.19 from the k-points and how they are summed. The order has less symmetry than the crystal, and these directions are for one of its domains.", "In meV per magnetic atom, the energy along [120] less that along c is made of +0.53 from spin–orbit coupling in second variation with smearing, +0.14 from removing the smearing and +0.00 from the dipolar fields between the atoms (without a sample's shape). Half the change in each element's spin–orbit energy is Co −0.08, Pd +0.61. That splits what two elements cause together equally between them, and would add up to the first part if second order were exact.", "Orbital moments are means over a site's atoms, projected on orthogonalised (Löwdin) atomic orbitals, in second variation, and positive where parallel to the atom's spin.", "The dipolar part is summed over the spin density of the run without spin–orbit coupling. It leaves out each atom's field on itself, taking an atom to be all the points that lie nearest to it.", "In its projected form, r²SCAN sees the spin density only along the direction that is being tested, so a tilt of the spins away from that direction has no exchange field.", "The finest k-mesh has 5,832 points. The directions' energies are summed on it by tetrahedra, which have no smearing but converge more slowly with the k-mesh. The density, the spin and orbital moments and the elements' shares have a Gaussian smearing of 0.1 eV. The PAW data and the cutoff, of 561 eV, are the defaults of the DFT code.", "The remaining notes are on the crystal's structure and ground state.", "Another structure of this formula, one from Alexandria in space group P4/mmm, lies 42 meV per atom below the crystal.", "A distortion to a lower symmetry strains the crystal by up to 0.8% and shifts atoms by up to 0.03 Å, which is averaged out in the structure that is given."]}, "run_times": {"this_property": ["r²SCAN single point (16 atoms, 216 k-points, spin-polarised): 2.1 min on 8 vCPUs (Intel Xeon).", "NumPy and SciPy, dipolar sum over the spin density: 4 s on 8 vCPUs (Intel Xeon).", "r²SCAN single point with force-theorem magnetic anisotropy, continued from the converged state, 2 runs (16 atoms, 216 k-points, spin-polarised): 19 min (5,832-point k-mesh for the non-self-consistent bands) and 19 min (1,728-point k-mesh for the non-self-consistent bands) on 8 vCPUs (Intel Xeon).", "Together these used 5.3 vCPU-hours."]}}